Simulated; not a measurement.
{"formula": "C14H34B18CoOS4", "space_group": "P1", "property": "band gap", "method": {"name": "HSE06, without phonons or spin–orbit coupling", "program": "dft"}, "notes": ["The least direct gap is taken within one spin.", "If this gap lies between the filled and the empty d levels of Co, HSE06 may overstate it, since in pyrite it sets such levels over 1 eV farther apart than GW does (Zhang and Jiang, 2021, Front. Chem. 9, 747972).", "Coordinates of k are in the reciprocal axes of the conventional cell.", "The remaining notes are on the crystal's structure and ground state.", "r²SCAN+rVV10 can choose the wrong magnetic order, or give one to a crystal that really has none."], "structure": {"cell": {"a": 6.908, "b": 9.574, "c": 10.955, "alpha": 73.13, "beta": 84.73, "gamma": 76.43}, "sites": [["Co", "1a", -0.0021, -0.0002, 0.0018], ["H", "1a", 0.0238, 0.2077, 0.2909], ["H", "1a", 0.0646, 0.3073, 0.639], ["H", "1a", 0.1079, 0.6076, 0.6002], ["H", "1a", 0.1464, 0.6942, 0.1027], ["H", "1a", 0.1613, 0.8875, 0.4674], ["H", "1a", 0.1726, 0.1859, 0.0516], ["H", "1a", 0.2357, 0.8285, 0.883], ["H", "1a", 0.2853, 0.9946, 0.6444], ["H", "1a", 0.243, 0.3062, 0.4447], ["H", "1a", 0.2725, 0.1025, 0.847], ["H", "1a", 0.2872, 0.4423, 0.6008], ["H", "1a", 0.3239, 0.6173, 0.5022], ["H", "1a", 0.3778, 0.9238, 0.049], ["H", "1a", 0.4093, 0.7128, 0.2851], ["H", "1a", 0.4261, 0.0308, 0.2408], ["H", "1a", 0.3987, 0.1462, 0.4128], ["H", "1a", 0.4887, 0.2416, 0.5031], ["H", "1a", 0.5141, 0.7645, 0.4895], ["H", "1a", 0.5583, 0.1117, 0.0524], ["H", "1a", 0.6212, 0.8482, 0.5824], ["H", "1a", 0.5762, 0.9821, 0.7461], ["H", "1a", 0.6192, 0.3033, 0.7019], ["H", "1a", 0.677, 0.3899, 0.4876], ["H", "1a", 0.7069, 0.8625, 0.1626], ["H", "1a", 0.7263, 0.5593, 0.384], ["H", "1a", 0.7572, 0.6836, 0.5485], ["H", "1a", 0.7348, 0.9912, 0.3753], ["H", "1a", 0.7516, 0.2036, 0.1143], ["H", "1a", 0.8399, 0.7772, 0.96], ["H", "1a", 0.8542, 0.1128, 0.5342], ["H", "1a", 0.8922, 0.3875, 0.3877], ["H", "1a", 0.9118, 0.3082, 0.8908], ["H", "1a", 0.9803, 0.6775, 0.3715], ["H", "1a", 0.9962, 0.7924, 0.7089], ["B", "1a", 0.0141, 0.7909, 0.3018], ["B", "1a", 0.0023, 0.2024, 0.701], ["B", "1a", 0.0379, 0.0953, 0.262], ["B", "1a", 0.1001, 0.8008, 0.1426], ["B", "1a", 0.1211, 0.911, 0.359], ["B", "1a", 0.1319, 0.0219, 0.6994], ["B", "1a", 0.2617, 0.807, 0.2584], ["B", "1a", 0.2763, 0.9931, 0.2357], ["B", "1a", 0.7257, 0.011, 0.7684], ["B", "1a", 0.7283, 0.0823, 0.903], ["B", "1a", 0.7512, 0.1984, 0.7421], ["B", "1a", 0.8556, 0.9007, 0.1723], ["B", "1a", 0.8729, 0.9712, 0.3043], ["B", "1a", 0.8701, 0.8955, 0.901], ["B", "1a", 0.8743, 0.0912, 0.1472], ["B", "1a", 0.8853, 0.0885, 0.6441], ["B", "1a", 0.9109, 0.1992, 0.8594], ["B", "1a", 0.9623, 0.9037, 0.7419], ["C", "1a", 0.1046, 0.9165, 0.8533], ["C", "1a", 0.1192, 0.0908, 0.1128], ["C", "1a", 0.1275, 0.0867, 0.8305], ["C", "1a", 0.2454, 0.9274, 0.1105], ["C", "1a", 0.2676, 0.5606, 0.5948], ["C", "1a", 0.374, 0.5773, 0.7], ["C", "1a", 0.3968, 0.2568, 0.4227], ["C", "1a", 0.4734, 0.3514, 0.3031], ["C", "1a", 0.4826, 0.5272, 0.9303], ["C", "1a", 0.5046, 0.4785, 0.0617], ["C", "1a", 0.5224, 0.6514, 0.6894], ["C", "1a", 0.6078, 0.7414, 0.5709], ["C", "1a", 0.6211, 0.4264, 0.2906], ["C", "1a", 0.7348, 0.4412, 0.3936], ["O", "1a", 0.5417, 0.1159, 0.965], ["S", "1a", 0.3079, 0.4844, 0.8536], ["S", "1a", 0.3598, 0.3687, 0.1626], ["S", "1a", 0.6277, 0.6387, 0.8311], ["S", "1a", 0.68, 0.523, 0.1365]], "relaxed_in": "r²SCAN+rVV10", "starting_structure": "a measured one from the Crystallography Open Database"}, "values": {"band_gap_eV": 0.83, "gap_type": "between opposite spins", "valence_top_at": "zone-boundary point k = (0, 0, 0.5)", "conduction_bottom_at": "zone-boundary point k = (0.5, 0.5, 0)", "least_direct_gap_eV": 2.18, "least_direct_gap_at": "zone-boundary point k = (0.5, 0.5, 0)"}, "ground_state": {"method": "r²SCAN+rVV10", "program": "dft", "energy_above_hull_meV_per_atom": 202, "band_gap_eV": 0.28, "magnetic_order": "ferromagnetic", "kind_of_order_is_decided_in_this_method": false}, "notes_on_the_results": {"notes": ["The valence top is in the majority spin, and the conduction bottom in the other.", "The remaining notes are on the crystal's structure and ground state.", "Its volume ends 6% smaller than in the measured structure from which it began. The calculation leaves out thermal and zero-point expansion."]}, "run_times": {"this_property": ["HSE06 single point with band energies, 2 runs (72 atoms, 12 k-points, spin-polarised): 99 s (bands at 6 k-points) and 2.1 min (bands at 7 k-points) on 32 vCPUs (Intel Xeon).", "PBEsol+U single point (72 atoms, 6 k-points, spin-polarised): 13 s on 16 vCPUs (AMD EPYC).", "HSE06 single point (72 atoms, 12 k-points, spin-polarised): 74 s on 32 vCPUs (Intel Xeon).", "Together these used 2.7 vCPU-hours."]}}